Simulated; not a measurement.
{"material": "amorphous Ni₃₂Fe₃₀Ta₂₀P₁₈", "nominal_atomic_percent": {"Fe": 30.0, "Ni": 32.0, "P": 18.0, "Ta": 20.0}, "how_its_cells_were_made": "The learned potential PET-OMat-S 1.0 cooled 6 melts of about 100 atoms (starting temperature 2000 to 2400 K) at 22 to 26 K/ps, with its pressure corrected to DFT's, to 45% of their starting temperature, and then to 300 K in a few ps. VASP, in r²SCAN at one k-point, with collinear spin from a ferromagnetic start, then relaxed each glass's atoms and volume at 0 K. So fast a quench leaves more disorder than a real glass has, and the composition may really crystallise or unmix.", "cell": "Number 4 of 6. One cell's values scatter about the glass's.", "atoms_in_the_cell": {"Fe": 30, "Ni": 32, "P": 18, "Ta": 20}, "structure": {"method": "A learned potential's quench, relaxed in r²SCAN by VASP.", "cubic_cell_side_angstrom": 10.779, "positions_angstrom": {"Fe": [[10.24, 3.48, 3.05], [1.33, 7.14, 8.42], [9.18, 0.74, 5.82], [9.86, 4.5, 0.99], [1.03, 6.04, 0.14], [4.09, 5.01, 7.61], [8.06, 7.69, 9.38], [3.63, 8.31, 4.89], [1.73, 3.92, 4.03], [5.56, 2.09, 2.11], [3.07, 5.9, 3.51], [7.89, 8.84, 2.46], [6.4, 2.92, 0.1], [4.05, 2.63, 7.31], [10.14, 0.7, 9.74], [1.83, 8.86, 6.65], [1.87, 3.78, 6.45], [10.23, 1.95, 1.06], [0.49, 5.84, 2.61], [7.63, 5.06, 0.45], [6.34, 6.37, 7.41], [7.09, 10.53, 6.77], [3.51, 9.93, 0.79], [3.14, 7.86, 10.53], [4.43, 7.89, 1.9], [8.23, 9.22, 5.01], [4.69, 6.32, 5.69], [5.45, 0.65, 0.1], [9.45, 9.51, 0.06], [1.38, 1.92, 10.02]], "Ni": [[3.77, 3.69, 2.43], [6.98, 2.1, 4.26], [6.23, 4.42, 3.28], [5.48, 10.66, 4.64], [1.92, 4.13, 8.83], [6.69, 6.67, 1.96], [1.96, 9.5, 2.63], [3.38, 5.57, 0.9], [3.54, 0.91, 9.4], [0.1, 5.17, 7.51], [9.39, 1.24, 3.44], [5.85, 4.0, 5.84], [8.7, 5.42, 2.97], [5.8, 10.3, 2.24], [1.28, 7.75, 4.08], [1.83, 1.55, 5.71], [1.14, 0.08, 0.72], [9.61, 7.57, 3.81], [0.7, 0.28, 7.4], [8.07, 3.05, 1.99], [6.12, 3.92, 8.44], [6.02, 8.84, 8.52], [8.38, 4.58, 6.97], [0.8, 8.42, 0.74], [5.99, 8.43, 3.76], [7.59, 2.43, 6.78], [7.69, 10.38, 9.43], [2.8, 10.43, 4.71], [3.21, 1.58, 1.08], [5.66, 8.62, 6.1], [9.2, 6.8, 7.17], [9.71, 5.72, 9.58]], "P": [[7.68, 5.4, 8.93], [10.64, 7.71, 5.84], [10.41, 7.83, 9.68], [7.95, 4.03, 4.77], [5.24, 6.44, 3.57], [2.15, 1.82, 7.96], [3.07, 5.87, 9.49], [8.65, 0.98, 8.03], [5.4, 4.62, 1.26], [0.07, 3.74, 9.91], [7.55, 0.04, 3.57], [10.72, 2.39, 4.99], [2.21, 7.32, 1.95], [5.7, 1.53, 6.12], [7.57, 8.24, 7.06], [4.27, 9.64, 9.47], [3.79, 0.15, 2.82], [3.7, 4.38, 5.28]], "Ta": [[0.29, 10.11, 4.98], [7.88, 0.72, 1.0], [2.04, 6.22, 5.97], [1.64, 9.67, 9.27], [6.05, 1.39, 8.66], [3.89, 10.56, 6.97], [7.38, 6.53, 4.96], [5.53, 6.25, 10.03], [10.48, 2.72, 7.49], [4.06, 3.36, 10.1], [9.16, 7.11, 1.14], [10.22, 5.11, 5.12], [3.98, 2.11, 4.43], [1.56, 3.64, 1.26], [9.69, 9.4, 7.75], [10.17, 9.9, 2.35], [3.87, 7.71, 7.79], [8.49, 3.02, 9.57], [1.39, 1.36, 3.03], [6.47, 8.77, 0.31]]}}, "density": {"method": "The volume that VASP's r²SCAN gave after the learned potential's quench.", "known_error": "Against 31 measured amorphous metals it was 3% high on average, and its root-mean-square error in a change was 9%.", "g_per_cm3": 10.2}}